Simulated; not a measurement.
{"formula": "RaFe2Se4", "space_group": "I4/m", "property": "phonon spectrum", "method": {"name": "harmonic phonons by finite displacements in r²SCAN+rVV10", "program": "The DFT code for the forces and phonopy 4.13 for the interpolation, with our own scripts for the force constants and sums", "known_error": "In our tests of r²SCAN on magnetic insulators, mostly with a U, the highest optical frequency at Γ, without any longitudinal shift, was typically 1% from the measured one and at worst 35% (17 crystals), and the entropy, which lacks the spins' part, up to 22% too low (4)."}, "notes": ["The force constants are from frozen waves at 4 distinct wavevectors, on a superlattice that is at least 11 Å across.", "The LO–TO splitting is from Born charges and ε∞ found by perturbation theory with PBEsol+U, on the crystal as relaxed in PBEsol+U, with a U of 3.5 eV on Fe, so the longitudinal modes and the highest frequency are less sure than the rest.", "The sums over the modes are given whether or not the crystal survives to each temperature, and leave out anharmonicity, thermal expansion and the spins' part.", "An instability between the calculated wavevectors could be missed, as could a weak one to a uniform strain.", "The Debye temperature is that of a Debye spectrum with the same mean frequency, and can lie far from the usual one, which rests on the sound waves.", "The dispersion's lines are in the reciprocal axes of the conventional cell, and run from Γ up to the wave that doubles the primitive cell. A point with * is interpolated, which is least sure for the lowest branches, and can make a real mode imaginary. At ζ = 0 the longitudinal modes have their shift for that direction.", "Wavevectors q are in the reciprocal axes of the conventional cell. After ≡ comes the shortest equivalent one.", "The vibrations are calculated without spin–orbit coupling, which can shift them with such heavy atoms.", "The remaining notes are on the crystal's structure and ground state.", "Nearly all the compounds of Ra from which the hull is built are copies of like elements' compounds, so a missing competing phase is likelier than usual.", "Without a U, the gap in r²SCAN+rVV10 of a compound with moments on an open d shell can be several times too narrow.", "r²SCAN+rVV10 can choose the wrong magnetic order, or give one to a crystal that really has none."], "structure": {"cell": {"a": 8.109, "c": 5.511}, "sites": [["Ra", "2a", 0, 0, 0], ["Fe", "4d", 0, 0.5, 0.25], ["Se", "8h", 0.2029, 0.383, 0]], "relaxed_in": "r²SCAN+rVV10", "starting_structure": "a calculated one, made by putting other elements into a structure from the Materials Project or the Crystallography Open Database, with its cell estimated from like compounds, by learned potentials and a fit to DFT's volumes"}, "values": {"has_imaginary_modes": false, "highest_frequency_cm-1": 319, "optical_frequencies_at_gamma_cm-1": [31, 60, 60, 80, 94, 94, 112, 113, 113, 160, 163, 219, 237, 237, 248, 293, 293, 317], "frequencies_at_zone_boundary_cm-1": {"q = (0, 0, 1) ≡ (1, 0, 0)": [24, 44, 44, 58, 73, 75, 75, 87, 87, 107, 107, 114, 160, 172, 211, 237, 237, 253, 303, 303, 319], "q = (1/2, 1/2, 0)": [24, 38, 39, 43, 59, 76, 83, 86, 94, 103, 113, 115, 159, 168, 215, 236, 238, 251, 296, 304, 318], "q = (1/2, 0, 1/2)": [31, 34, 46, 60, 64, 70, 74, 100, 100, 108, 110, 118, 122, 196, 196, 248, 249, 284, 286, 295, 295]}, "dispersion_cm-1": {"(ζ, 0, 0)": {"ζ = 0": [0, 0, 0, 31, 60, 74, 80, 94, 94, 112, 113, 114, 160, 163, 219, 237, 237, 248, 293, 300, 317], "ζ = 1/4*": [15, 19, 30, 33, 61, 68, 81, 93, 93, 108, 112, 117, 159, 164, 217, 237, 237, 249, 295, 300, 318], "ζ = 1/2*": [22, 33, 42, 50, 59, 68, 80, 90, 91, 106, 110, 118, 159, 168, 215, 237, 237, 251, 299, 301, 318], "ζ = 3/4*": [24, 41, 47, 53, 70, 72, 76, 88, 88, 106, 107, 116, 159, 171, 212, 237, 237, 253, 302, 302, 319], "ζ = 1": [24, 44, 44, 58, 73, 75, 75, 87, 87, 107, 107, 114, 160, 172, 211, 237, 237, 253, 303, 303, 319]}, "(ζ, ζ, 0)": {"ζ = 0": [0, 0, 0, 31, 60, 74, 80, 94, 94, 112, 113, 114, 160, 163, 219, 237, 237, 248, 293, 300, 317], "ζ = 1/8*": [9, 11, 23, 32, 58, 72, 81, 93, 94, 109, 113, 115, 159, 164, 218, 237, 237, 249, 294, 300, 317], "ζ = 1/4*": [19, 19, 36, 43, 54, 70, 83, 91, 94, 106, 113, 116, 159, 165, 217, 236, 237, 250, 295, 302, 318], "ζ = 3/8*": [23, 29, 41, 47, 56, 73, 84, 88, 94, 104, 113, 116, 159, 167, 215, 236, 238, 250, 296, 303, 318], "ζ = 1/2": [24, 38, 39, 43, 59, 76, 83, 86, 94, 103, 113, 115, 159, 168, 215, 236, 238, 251, 296, 304, 318]}, "(0, 0, ζ)": {"ζ = 0": [0, 0, 0, 44, 60, 60, 80, 94, 94, 112, 113, 113, 160, 163, 219, 237, 237, 261, 293, 293, 317], "ζ = 1/4*": [22, 22, 34, 62, 62, 64, 82, 82, 88, 107, 119, 119, 134, 183, 211, 242, 242, 269, 293, 293, 307], "ζ = 1/2*": [32, 32, 34, 65, 65, 75, 75, 94, 99, 104, 113, 120, 120, 196, 198, 248, 248, 284, 288, 294, 294], "ζ = 3/4*": [29, 38, 38, 67, 67, 73, 81, 86, 86, 110, 112, 112, 145, 181, 207, 243, 243, 262, 299, 299, 310], "ζ = 1": [24, 44, 44, 58, 73, 75, 75, 87, 87, 107, 107, 114, 160, 172, 211, 237, 237, 253, 303, 303, 319]}}, "density_of_states": {"bin_width_cm-1": 20, "percent_of_modes": [1, 10, 9, 12, 12, 14, 3, 2, 2, 3, 4, 3, 8, 2, 10, 5]}, "mean_frequency_cm-1": 146, "mean_frequency_by_element_cm-1": {"Ra": 44, "Fe": 218, "Se": 136}, "debye_temperature_of_the_mean_frequency_K": 280, "widest_gap_cm-1": 17, "branch_groups": [{"branches": 15, "range_cm-1": [0, 219], "kinetic_energy_percent": {"Se": 68, "Ra": 20, "Fe": 12}}, {"branches": 6, "range_cm-1": [236, 319], "kinetic_energy_percent": {"Fe": 70, "Se": 30}}], "zero_point_energy_meV_per_atom": 27.2, "vibrational_free_energy_meV_per_atom": {"50 K": 26, "100 K": 19, "200 K": -7, "298 K": -43, "600 K": -199, "1000 K": -465}, "vibrational_entropy_J_per_K_mol_atoms": {"50 K": 7.7, "100 K": 17.4, "200 K": 31.2, "298 K": 40.4, "600 K": 57.3, "1000 K": 69.9}, "isochoric_heat_capacity_J_per_K_mol_atoms": {"50 K": 10.6, "100 K": 17.2, "200 K": 22.2, "298 K": 23.6, "600 K": 24.6, "1000 K": 24.8}, "isochoric_specific_heat_at_298_K_J_per_g_K": 0.253, "mean_on_site_force_constant_N_per_m": {"Ra": 32, "Fe": 184, "Se": 112}, "rms_displacement_along_one_axis_at_298_K_Å": {"Ra": 0.161, "Fe": 0.109, "Se": 0.12}, "rms_displacement_along_one_axis_at_0_K_Å": {"Ra": 0.045, "Fe": 0.045, "Se": 0.047}, "rms_displacement_by_axis_at_298_K_Å": {"Ra": {"c": 0.203, "perpendicular to c": 0.135}, "Fe": {"c": 0.091, "perpendicular to c": 0.117}, "Se": {"c": 0.115, "perpendicular to c": 0.122}}}, "ground_state": {"method": "r²SCAN+rVV10", "program": "dft", "energy_above_hull_meV_per_atom": 0, "magnetic_order": "antiferromagnetic"}, "notes_on_the_results": {"notes": ["The optical frequencies at Γ are without the shift of the longitudinal modes, which takes none above the highest.", "The zone's boundary is listed only where a wave doubles the cell. The softest mode there has 100% of its kinetic energy on Ra, and moves the atoms mostly along c. Ra moves furthest.", "The forces are those of its calculated antiferromagnetic order at 0 K."]}, "run_times": {"this_property": ["r²SCAN+rVV10 single point, 32 runs (spin-polarised): from 66 s (7 atoms, 128 k-points) to 6.6 min (14 atoms, 64 k-points) on 16 vCPUs, summing to 2.3 h.", "PBEsol+U single point, 2 runs (7 atoms, spin-polarised): 18 s (45 k-points) and 57 s (256 k-points) on 4 vCPUs (Intel Xeon).", "PBEsol+U relaxation (7 atoms, 45 k-points, spin-polarised, 6 steps): 70 s on 4 vCPUs (Intel Xeon).", "PBEsol+U single point with band energies, 2 runs (7 atoms, 256 k-points, spin-polarised): 82 s (bands at 29 k-points) and 2.1 min (bands at 107 k-points) on 4 vCPUs (Intel Xeon).", "PBEsol+U DFPT permittivity and Born charges with their ground state (7 atoms, 160 k-points, 640-point k-mesh for the field's response in a reduced basis, 1,024-point k-mesh for the sum of the electric susceptibility, spin-polarised): 7.0 min on 16 vCPUs (Intel Xeon).", "phonopy, phonon spectrum and thermal properties from given force constants (7 atoms): 2 s on 4 vCPUs (AMD EPYC).", "phonopy, phonon density of states from given force constants (7 atoms): 2 s on 4 vCPUs (AMD EPYC).", "phonopy, phonon dispersion from given force constants (7 atoms): 2 s on 4 vCPUs (AMD EPYC).", "Together these used 39 vCPU-hours."]}}